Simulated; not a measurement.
{"series": "Guests in Re, on the host's site", "what_changes": "the guest", "about": "These values are gathered from the members' own records, and the series may have further members that aren't given here. A pair of members is compared in the methods that have both. The methods disagree on it if two put it in opposite orders, each by more than any stated margin, and it's otherwise too close to tell if one is within that margin. Signs are counted likewise. A percentage is null where the mean size is within the margin. Agreement between methods doesn't show that they're right.", "quantities": [{"quantity": "the solution energy from the guest's element, with the replaced atom going to its own pure element, in eV", "methods_and_checks": ["Calculated in the DFT code at 0 K, at r²SCAN's structures, which began from a learned potential's search. The other methods are single points. These solution energies haven't been checked against measurements."], "members": [{"member": "Li", "r²SCAN": 1.51, "PBEsol": 1.63, "RPBE": 1.46, "optB86b-vdW": 1.54}, {"member": "Be", "r²SCAN": 0.66, "PBEsol": 0.82, "RPBE": 0.67, "optB86b-vdW": 0.81}, {"member": "Na", "r²SCAN": 4.04, "PBEsol": 4.25, "RPBE": 4.14, "optB86b-vdW": 4.02}, {"member": "Mg", "r²SCAN": 1.48, "PBEsol": 1.62, "RPBE": 1.49, "optB86b-vdW": 1.51}, {"member": "Al", "r²SCAN": -0.17, "PBEsol": 0.03, "RPBE": -0.06, "optB86b-vdW": 0.03}, {"member": "Si", "r²SCAN": -0.08, "PBEsol": -0.1, "RPBE": 0.02, "optB86b-vdW": 0.12}, {"member": "K", "note": "Its own record lists a doubt.", "r²SCAN": 7.85, "PBEsol": 7.75, "RPBE": 7.97, "optB86b-vdW": 7.45}, {"member": "Ca", "note": "Its own record lists a doubt.", "r²SCAN": 4.09, "PBEsol": 4.04, "RPBE": 4.11, "optB86b-vdW": 3.78}, {"member": "Sc", "r²SCAN": 1.16, "PBEsol": 1.2, "RPBE": 1.19, "optB86b-vdW": 1.05}, {"member": "Ti", "r²SCAN": 0.25, "PBEsol": 0.27, "RPBE": 0.26, "optB86b-vdW": 0.2}, {"member": "V", "r²SCAN": 0.35, "PBEsol": 0.35, "RPBE": 0.31, "optB86b-vdW": 0.31}, {"member": "Cr", "r²SCAN": 0.82, "PBEsol": 0.65, "RPBE": 0.62, "optB86b-vdW": 0.63}, {"member": "Mn", "r²SCAN": 0.36, "PBEsol": 0.33, "RPBE": 0.29, "optB86b-vdW": 0.31}, {"member": "Fe", "r²SCAN": 0.6, "PBEsol": 0.18, "RPBE": 0.28, "optB86b-vdW": 0.22}, {"member": "Co", "r²SCAN": 0.3, "PBEsol": 0.04, "RPBE": 0.08, "optB86b-vdW": 0.07}, {"member": "Ni", "r²SCAN": 0.02, "PBEsol": 0.03, "RPBE": 0.01, "optB86b-vdW": 0.04}, {"member": "Cu", "r²SCAN": 0.69, "PBEsol": 0.78, "RPBE": 0.75, "optB86b-vdW": 0.79}, {"member": "Zn", "r²SCAN": 0.66, "PBEsol": 0.8, "RPBE": 0.81, "optB86b-vdW": 0.81}, {"member": "Ga", "r²SCAN": 0.25, "PBEsol": 0.37, "RPBE": 0.43, "optB86b-vdW": 0.45}, {"member": "Ge", "r²SCAN": 0.56, "PBEsol": 0.52, "RPBE": 0.66, "optB86b-vdW": 0.67}, {"member": "Y", "note": "Its own record lists a doubt.", "r²SCAN": 2.89, "PBEsol": 2.83, "RPBE": 2.83, "optB86b-vdW": 2.65}, {"member": "Zr", "r²SCAN": 1.14, "PBEsol": 1.12, "RPBE": 1.08, "optB86b-vdW": 1.01}, {"member": "Nb", "r²SCAN": 0.67, "PBEsol": 0.65, "RPBE": 0.61, "optB86b-vdW": 0.58}, {"member": "Mo", "r²SCAN": 0.59, "PBEsol": 0.49, "RPBE": 0.49, "optB86b-vdW": 0.46}, {"member": "Ru", "r²SCAN": -0.23, "PBEsol": -0.21, "RPBE": -0.2, "optB86b-vdW": -0.2}, {"member": "Rh", "r²SCAN": -0.55, "PBEsol": -0.52, "RPBE": -0.48, "optB86b-vdW": -0.49}, {"member": "Pd", "r²SCAN": 0.07, "PBEsol": 0.01, "RPBE": 0.14, "optB86b-vdW": 0.08}, {"member": "Ag", "r²SCAN": 1.8, "RPBE": 1.85, "optB86b-vdW": 1.73}, {"member": "Cd", "r²SCAN": 2.0, "PBEsol": 1.99, "RPBE": 2.18, "optB86b-vdW": 2.02}, {"member": "In", "r²SCAN": 1.54, "PBEsol": 1.66, "RPBE": 1.83, "optB86b-vdW": 1.73}, {"member": "Sn", "r²SCAN": 1.22, "PBEsol": 1.31, "RPBE": 1.41, "optB86b-vdW": 1.41}, {"member": "Sb", "r²SCAN": 1.44, "PBEsol": 1.42, "RPBE": 1.57, "optB86b-vdW": 1.6}, {"member": "La", "note": "Its own record lists a doubt.", "r²SCAN": 4.09, "PBEsol": 3.83, "RPBE": 3.96, "optB86b-vdW": 3.77}, {"member": "Hf", "r²SCAN": 0.84, "PBEsol": 0.87, "RPBE": 0.86, "optB86b-vdW": 0.77}, {"member": "Ta", "r²SCAN": 0.48, "PBEsol": 0.48, "RPBE": 0.44, "optB86b-vdW": 0.42}, {"member": "W", "r²SCAN": 0.62, "PBEsol": 0.52, "RPBE": 0.51, "optB86b-vdW": 0.49}, {"member": "Os", "r²SCAN": -0.28, "PBEsol": -0.24, "RPBE": -0.24, "optB86b-vdW": -0.23}, {"member": "Ir", "r²SCAN": -0.89, "PBEsol": -0.81, "RPBE": -0.79, "optB86b-vdW": -0.78}, {"member": "Pt", "r²SCAN": -0.76, "PBEsol": -0.72, "RPBE": -0.63, "optB86b-vdW": -0.64}, {"member": "Au", "r²SCAN": 0.85, "PBEsol": 0.77, "RPBE": 0.94, "optB86b-vdW": 0.87}, {"member": "Bi", "r²SCAN": 3.16, "PBEsol": 3.03, "RPBE": 3.23, "optB86b-vdW": 3.15}]}, {"quantity": "the migration barrier of the guest and a vacancy as a pair, along the easiest direction, in eV", "methods_and_checks": ["Calculated in the DFT code at 0 K, at r²SCAN's structures, which began from a learned potential's search. The other methods are single points. In metals, solutes' activation energies by vacancies were on average 6% off the measured ones, and their differences 74%. That misses our mark for the differences."], "members": [{"member": "Li", "r²SCAN": 1.7, "PBEsol": 1.71, "RPBE": 1.61, "optB86b-vdW": 1.66}, {"member": "Be", "r²SCAN": 1.52, "PBEsol": 1.54, "RPBE": 1.43, "optB86b-vdW": 1.48}, {"member": "Na", "r²SCAN": 1.6, "PBEsol": 1.68, "RPBE": 1.54, "optB86b-vdW": 1.62}, {"member": "Mg", "r²SCAN": 1.71, "PBEsol": 1.76, "RPBE": 1.61, "optB86b-vdW": 1.7}, {"member": "Al", "r²SCAN": 1.71, "PBEsol": 1.77, "RPBE": 1.64, "optB86b-vdW": 1.7}, {"member": "Si", "r²SCAN": 1.57, "PBEsol": 1.58, "RPBE": 1.46, "optB86b-vdW": 1.52}, {"member": "K", "note": "Its own record lists a doubt.", "r²SCAN": 2.51, "PBEsol": 2.44, "RPBE": 2.33, "optB86b-vdW": 2.35}, {"member": "Ca", "note": "Its own record lists a doubt.", "r²SCAN": 1.88, "PBEsol": 1.95, "RPBE": 1.78, "optB86b-vdW": 1.86}, {"member": "Sc", "r²SCAN": 1.65, "PBEsol": 1.74, "RPBE": 1.57}, {"member": "Ti", "r²SCAN": 1.63, "PBEsol": 1.68, "RPBE": 1.57, "optB86b-vdW": 1.62}, {"member": "V", "r²SCAN": 1.46, "PBEsol": 1.56, "RPBE": 1.43, "optB86b-vdW": 1.53}, {"member": "Cr", "r²SCAN": 1.58, "PBEsol": 1.52, "RPBE": 1.4, "optB86b-vdW": 1.47}, {"member": "Mn", "r²SCAN": 1.66, "PBEsol": 1.6, "RPBE": 1.52, "optB86b-vdW": 1.56}, {"member": "Fe", "r²SCAN": 1.61, "PBEsol": 1.74, "RPBE": 1.53, "optB86b-vdW": 1.63}, {"member": "Co", "r²SCAN": 1.78, "PBEsol": 2.07, "RPBE": 1.85, "optB86b-vdW": 1.96}, {"member": "Ni", "r²SCAN": 1.94, "PBEsol": 1.95, "RPBE": 1.79, "optB86b-vdW": 1.85}, {"member": "Cu", "r²SCAN": 1.78, "PBEsol": 1.78, "RPBE": 1.68, "optB86b-vdW": 1.73}, {"member": "Zn", "r²SCAN": 1.81, "PBEsol": 1.84, "RPBE": 1.73, "optB86b-vdW": 1.78}, {"member": "Ga", "r²SCAN": 1.8, "PBEsol": 1.84, "RPBE": 1.72, "optB86b-vdW": 1.77}, {"member": "Ge", "r²SCAN": 1.76, "PBEsol": 1.79, "optB86b-vdW": 1.73}, {"member": "Y", "note": "Its own record lists a doubt.", "r²SCAN": 2.04, "PBEsol": 2.14, "RPBE": 1.94, "optB86b-vdW": 2.03}, {"member": "Zr", "r²SCAN": 1.82, "PBEsol": 1.84, "RPBE": 1.7, "optB86b-vdW": 1.76}, {"member": "Nb", "PBEsol": 1.76, "RPBE": 1.6, "optB86b-vdW": 1.7}, {"member": "Mo", "r²SCAN": 1.62, "PBEsol": 1.72, "RPBE": 1.56}, {"member": "Ru", "r²SCAN": 1.93, "PBEsol": 2.01, "RPBE": 1.79, "optB86b-vdW": 1.91}, {"member": "Rh", "r²SCAN": 2.1, "PBEsol": 2.17, "RPBE": 1.92, "optB86b-vdW": 2.04}, {"member": "Pd", "r²SCAN": 1.88, "PBEsol": 1.96, "RPBE": 1.72, "optB86b-vdW": 1.83}, {"member": "Ag", "r²SCAN": 1.81, "PBEsol": 1.86, "RPBE": 1.71, "optB86b-vdW": 1.79}, {"member": "Cd", "r²SCAN": 1.85, "PBEsol": 1.88, "RPBE": 1.73, "optB86b-vdW": 1.81}, {"member": "In", "r²SCAN": 1.91, "PBEsol": 1.95, "RPBE": 1.8, "optB86b-vdW": 1.87}, {"member": "Sn", "r²SCAN": 2.0, "PBEsol": 2.03, "RPBE": 1.89, "optB86b-vdW": 1.96}, {"member": "Sb", "r²SCAN": 2.06, "PBEsol": 2.13, "RPBE": 1.97, "optB86b-vdW": 2.06}, {"member": "La", "note": "Its own record lists a doubt.", "r²SCAN": 2.66, "PBEsol": 2.67, "RPBE": 2.49, "optB86b-vdW": 2.56}, {"member": "Hf", "r²SCAN": 1.68, "PBEsol": 1.76, "RPBE": 1.6, "optB86b-vdW": 1.7}, {"member": "Ta", "r²SCAN": 1.69, "PBEsol": 1.78, "RPBE": 1.62, "optB86b-vdW": 1.72}, {"member": "W", "PBEsol": 1.77, "RPBE": 1.61, "optB86b-vdW": 1.72}, {"member": "Re (the host's own)", "PBEsol": 1.77, "RPBE": 1.61, "optB86b-vdW": 1.71}, {"member": "Os", "r²SCAN": 2.25, "PBEsol": 2.31, "RPBE": 2.11, "optB86b-vdW": 2.2}, {"member": "Ir", "r²SCAN": 2.45, "PBEsol": 2.49, "RPBE": 2.26, "optB86b-vdW": 2.35}, {"member": "Pt", "r²SCAN": 2.26, "PBEsol": 2.32, "RPBE": 2.07, "optB86b-vdW": 2.15}, {"member": "Au", "r²SCAN": 1.91, "PBEsol": 1.93, "RPBE": 1.79, "optB86b-vdW": 1.86}, {"member": "Bi", "r²SCAN": 2.07, "PBEsol": 2.14, "RPBE": 1.98, "optB86b-vdW": 2.06}]}, {"quantity": "the activation energy with equilibrium vacancies, in eV", "methods_and_checks": ["Calculated in the DFT code at 0 K, at r²SCAN's structures, which began from a learned potential's search. The other methods are single points. In metals, solutes' activation energies by vacancies were on average 6% off the measured ones, and their differences 74%. That misses our mark for the differences."], "members": [{"member": "Li", "r²SCAN": 4.78, "PBEsol": 5.05, "RPBE": 4.59, "optB86b-vdW": 4.85}, {"member": "Be", "r²SCAN": 4.64, "PBEsol": 4.88, "RPBE": 4.42, "optB86b-vdW": 4.67}, {"member": "Na", "r²SCAN": 4.39, "PBEsol": 4.69, "RPBE": 4.18, "optB86b-vdW": 4.51}, {"member": "Mg", "r²SCAN": 4.75, "PBEsol": 5.0, "RPBE": 4.51, "optB86b-vdW": 4.81}, {"member": "Al", "r²SCAN": 4.79, "PBEsol": 5.05, "RPBE": 4.58, "optB86b-vdW": 4.83}, {"member": "Si", "r²SCAN": 4.52, "PBEsol": 4.75, "RPBE": 4.29, "optB86b-vdW": 4.53}, {"member": "K", "note": "Its own record lists a doubt.", "r²SCAN": 3.68, "PBEsol": 4.08, "RPBE": 3.56, "optB86b-vdW": 3.9}, {"member": "Ca", "note": "Its own record lists a doubt.", "r²SCAN": 4.0, "PBEsol": 4.34, "RPBE": 3.85, "optB86b-vdW": 4.17}, {"member": "Sc", "r²SCAN": 4.36, "PBEsol": 4.68, "RPBE": 4.19, "optB86b-vdW": 4.51}, {"member": "Ti", "r²SCAN": 4.61, "PBEsol": 4.96, "RPBE": 4.48, "optB86b-vdW": 4.76}, {"member": "V", "r²SCAN": 4.58, "PBEsol": 4.93, "RPBE": 4.45, "optB86b-vdW": 4.74}, {"member": "Cr", "r²SCAN": 4.72, "PBEsol": 4.92, "RPBE": 4.44, "optB86b-vdW": 4.72}, {"member": "Mn", "r²SCAN": 4.79, "PBEsol": 5.03, "RPBE": 4.57, "optB86b-vdW": 4.84}, {"member": "Fe", "r²SCAN": 4.76, "PBEsol": 5.2, "RPBE": 4.6, "optB86b-vdW": 4.93}, {"member": "Co", "r²SCAN": 4.94, "PBEsol": 5.47, "RPBE": 4.9, "optB86b-vdW": 5.22}, {"member": "Ni", "r²SCAN": 5.09, "PBEsol": 5.34, "RPBE": 4.84, "optB86b-vdW": 5.1}, {"member": "Cu", "r²SCAN": 4.92, "PBEsol": 5.16, "RPBE": 4.7, "optB86b-vdW": 4.96}, {"member": "Zn", "r²SCAN": 4.88, "PBEsol": 5.12, "RPBE": 4.65, "optB86b-vdW": 4.91}, {"member": "Ga", "r²SCAN": 4.79, "PBEsol": 5.02, "RPBE": 4.56, "optB86b-vdW": 4.82}, {"member": "Ge", "r²SCAN": 4.63, "PBEsol": 4.87, "RPBE": 4.42, "optB86b-vdW": 4.67}, {"member": "Y", "note": "Its own record lists a doubt.", "r²SCAN": 3.97, "PBEsol": 4.32, "RPBE": 3.83, "optB86b-vdW": 4.14}, {"member": "Zr", "r²SCAN": 4.29, "PBEsol": 4.63, "RPBE": 4.14, "optB86b-vdW": 4.45}, {"member": "Nb", "r²SCAN": 4.56, "PBEsol": 4.91, "RPBE": 4.41, "optB86b-vdW": 4.73}, {"member": "Mo", "r²SCAN": 4.74, "PBEsol": 5.1, "RPBE": 4.57, "optB86b-vdW": 4.9}, {"member": "Ru", "r²SCAN": 5.15, "PBEsol": 5.47, "RPBE": 4.89, "optB86b-vdW": 5.21}, {"member": "Rh", "r²SCAN": 5.3, "PBEsol": 5.6, "RPBE": 5.0, "optB86b-vdW": 5.32}, {"member": "Pd", "r²SCAN": 5.04, "PBEsol": 5.35, "RPBE": 4.73, "optB86b-vdW": 5.06}, {"member": "Ag", "r²SCAN": 4.84, "PBEsol": 5.1, "RPBE": 4.58, "optB86b-vdW": 4.89}, {"member": "Cd", "r²SCAN": 4.74, "PBEsol": 4.98, "RPBE": 4.48, "optB86b-vdW": 4.77}, {"member": "In", "r²SCAN": 4.72, "PBEsol": 4.95, "RPBE": 4.46, "optB86b-vdW": 4.73}, {"member": "Sn", "r²SCAN": 4.73, "PBEsol": 4.95, "RPBE": 4.48, "optB86b-vdW": 4.73}, {"member": "Sb", "r²SCAN": 4.69, "PBEsol": 4.95, "RPBE": 4.46, "optB86b-vdW": 4.73}, {"member": "La", "note": "Its own record lists a doubt.", "r²SCAN": 3.86, "PBEsol": 4.22, "RPBE": 3.71, "optB86b-vdW": 4.01}, {"member": "Hf", "r²SCAN": 4.39, "PBEsol": 4.72, "RPBE": 4.23, "optB86b-vdW": 4.54}, {"member": "Ta", "r²SCAN": 4.65, "PBEsol": 4.98, "RPBE": 4.48, "optB86b-vdW": 4.79}, {"member": "W", "r²SCAN": 4.81, "PBEsol": 5.16, "RPBE": 4.65, "optB86b-vdW": 4.96}, {"member": "Re (the host's own)", "r²SCAN": 4.92, "PBEsol": 5.26, "RPBE": 4.74, "optB86b-vdW": 5.05}, {"member": "Os", "r²SCAN": 5.48, "PBEsol": 5.78, "RPBE": 5.21, "optB86b-vdW": 5.51}, {"member": "Ir", "r²SCAN": 5.67, "PBEsol": 5.94, "RPBE": 5.35, "optB86b-vdW": 5.63}, {"member": "Pt", "r²SCAN": 5.41, "PBEsol": 5.7, "RPBE": 5.08, "optB86b-vdW": 5.37}, {"member": "Au", "r²SCAN": 4.91, "PBEsol": 5.15, "RPBE": 4.64, "optB86b-vdW": 4.92}, {"member": "Bi", "r²SCAN": 4.48, "PBEsol": 4.75, "RPBE": 4.26, "optB86b-vdW": 4.53}], "agreement": {"margin": 0.05, "PBEsol against r²SCAN": {"on_each_member's_sign": {"agree": 42, "disagree": 0}, "on_each_pair's_order": {"agree": 727, "disagree": 5, "too_close_to_tell": 129}, "mean_difference": 0.299, "mean_absolute_difference_as_percent_of_the_mean_size": 6.3, "mean_absolute_difference_in_changes_between_members_as_percent_of_their_mean_size": 16.5}, "RPBE against r²SCAN": {"on_each_member's_sign": {"agree": 42, "disagree": 0}, "on_each_pair's_order": {"agree": 727, "disagree": 2, "too_close_to_tell": 132}, "mean_difference": -0.21, "mean_absolute_difference_as_percent_of_the_mean_size": 4.5, "mean_absolute_difference_in_changes_between_members_as_percent_of_their_mean_size": 16.1}, "optB86b-vdW against r²SCAN": {"on_each_member's_sign": {"agree": 42, "disagree": 0}, "on_each_pair's_order": {"agree": 720, "disagree": 8, "too_close_to_tell": 133}, "mean_difference": 0.0821, "mean_absolute_difference_as_percent_of_the_mean_size": 1.8, "mean_absolute_difference_in_changes_between_members_as_percent_of_their_mean_size": 19.5}}}, {"quantity": "the binding energy of the lowest pair of the guest and a vacancy, positive where they attract, in eV", "methods_and_checks": ["Calculated in the DFT code at 0 K, at r²SCAN's structures, which began from a learned potential's search. The other methods are single points. In metals, solutes' activation energies by vacancies were on average 6% off the measured ones, and their differences 74%. That misses our mark for the differences."], "members": [{"member": "Li", "r²SCAN": 0.17, "PBEsol": 0.15, "RPBE": 0.15, "optB86b-vdW": 0.14}, {"member": "Be", "r²SCAN": 0.13, "PBEsol": 0.15, "RPBE": 0.13, "optB86b-vdW": 0.14}, {"member": "Na", "r²SCAN": 0.46, "PBEsol": 0.49, "RPBE": 0.49, "optB86b-vdW": 0.44}, {"member": "Mg", "r²SCAN": 0.22, "PBEsol": 0.26, "RPBE": 0.23, "optB86b-vdW": 0.23}, {"member": "Al", "r²SCAN": 0.17, "PBEsol": 0.21, "RPBE": 0.18, "optB86b-vdW": 0.2}, {"member": "Si", "r²SCAN": 0.3, "PBEsol": 0.33, "RPBE": 0.3, "optB86b-vdW": 0.32}, {"member": "K", "note": "Its own record lists a doubt.", "r²SCAN": 2.09, "PBEsol": 1.85, "RPBE": 1.9, "optB86b-vdW": 1.78}, {"member": "Ca", "note": "Its own record lists a doubt.", "r²SCAN": 1.13, "PBEsol": 1.11, "RPBE": 1.06, "optB86b-vdW": 1.03}, {"member": "Sc", "r²SCAN": 0.54, "PBEsol": 0.55, "RPBE": 0.51, "optB86b-vdW": 0.5}, {"member": "Ti", "r²SCAN": 0.27, "PBEsol": 0.22, "RPBE": 0.22, "optB86b-vdW": 0.19}, {"member": "V", "r²SCAN": 0.14, "PBEsol": 0.12, "RPBE": 0.11, "optB86b-vdW": 0.12}, {"member": "Cr", "r²SCAN": 0.12, "PBEsol": 0.09, "RPBE": 0.09, "optB86b-vdW": 0.08}, {"member": "Mn", "r²SCAN": 0.12, "PBEsol": 0.05, "RPBE": 0.08, "optB86b-vdW": 0.06}, {"member": "Fe", "r²SCAN": 0.11, "PBEsol": 0.04, "RPBE": 0.05, "optB86b-vdW": 0.04}, {"member": "Co", "r²SCAN": 0.09, "PBEsol": 0.09, "RPBE": 0.08, "optB86b-vdW": 0.08}, {"member": "Ni", "r²SCAN": 0.1, "PBEsol": 0.1, "RPBE": 0.08, "optB86b-vdW": 0.09}, {"member": "Cu", "r²SCAN": 0.12, "PBEsol": 0.12, "RPBE": 0.11, "optB86b-vdW": 0.1}, {"member": "Zn", "r²SCAN": 0.19, "PBEsol": 0.22, "RPBE": 0.21, "optB86b-vdW": 0.21}, {"member": "Ga", "r²SCAN": 0.27, "PBEsol": 0.31, "RPBE": 0.28, "optB86b-vdW": 0.29}, {"member": "Ge", "r²SCAN": 0.38, "PBEsol": 0.41, "RPBE": 0.38, "optB86b-vdW": 0.4}, {"member": "Y", "note": "Its own record lists a doubt.", "r²SCAN": 1.31, "PBEsol": 1.32, "RPBE": 1.24, "optB86b-vdW": 1.23}, {"member": "Zr", "r²SCAN": 0.78, "PBEsol": 0.71, "RPBE": 0.68, "optB86b-vdW": 0.64}, {"member": "Nb", "r²SCAN": 0.37, "PBEsol": 0.34, "RPBE": 0.32, "optB86b-vdW": 0.31}, {"member": "Mo", "r²SCAN": 0.14, "PBEsol": 0.12, "RPBE": 0.12, "optB86b-vdW": 0.11}, {"member": "Ru", "r²SCAN": 0.03, "PBEsol": 0.03, "RPBE": 0.03, "optB86b-vdW": 0.03}, {"member": "Rh", "r²SCAN": 0.05, "PBEsol": 0.06, "RPBE": 0.06, "optB86b-vdW": 0.05}, {"member": "Pd", "r²SCAN": 0.09, "PBEsol": 0.11, "RPBE": 0.11, "optB86b-vdW": 0.1}, {"member": "Ag", "r²SCAN": 0.23, "PBEsol": 0.25, "RPBE": 0.25, "optB86b-vdW": 0.24}, {"member": "Cd", "r²SCAN": 0.36, "PBEsol": 0.39, "RPBE": 0.38, "optB86b-vdW": 0.37}, {"member": "In", "r²SCAN": 0.44, "PBEsol": 0.49, "RPBE": 0.47, "optB86b-vdW": 0.47}, {"member": "Sn", "r²SCAN": 0.52, "PBEsol": 0.58, "RPBE": 0.54, "optB86b-vdW": 0.56}, {"member": "Sb", "r²SCAN": 0.62, "PBEsol": 0.67, "RPBE": 0.63, "optB86b-vdW": 0.66}, {"member": "La", "note": "Its own record lists a doubt.", "r²SCAN": 2.06, "PBEsol": 1.94, "RPBE": 1.9, "optB86b-vdW": 1.89}, {"member": "Hf", "r²SCAN": 0.54, "PBEsol": 0.54, "RPBE": 0.51, "optB86b-vdW": 0.49}, {"member": "Ta", "r²SCAN": 0.29, "PBEsol": 0.29, "RPBE": 0.27, "optB86b-vdW": 0.26}, {"member": "W", "r²SCAN": 0.11, "PBEsol": 0.11, "RPBE": 0.1, "optB86b-vdW": 0.09}, {"member": "Os", "r²SCAN": 0.02, "PBEsol": 0.03, "RPBE": 0.02, "optB86b-vdW": 0.03}, {"member": "Ir", "r²SCAN": 0.04, "PBEsol": 0.05, "RPBE": 0.04, "optB86b-vdW": 0.05}, {"member": "Pt", "r²SCAN": 0.1, "PBEsol": 0.12, "RPBE": 0.12, "optB86b-vdW": 0.12}, {"member": "Au", "r²SCAN": 0.25, "PBEsol": 0.27, "RPBE": 0.27, "optB86b-vdW": 0.27}, {"member": "Bi", "r²SCAN": 0.84, "PBEsol": 0.88, "RPBE": 0.84, "optB86b-vdW": 0.86}], "agreement": {"margin": 0.05, "PBEsol against r²SCAN": {"on_each_member's_sign": {"agree": 35, "disagree": 0, "too_close_to_tell": 6}, "on_each_pair's_order": {"agree": 668, "disagree": 0, "too_close_to_tell": 152}, "mean_difference": -0.00341, "mean_absolute_difference_as_percent_of_the_mean_size": 8.5, "mean_absolute_difference_in_changes_between_members_as_percent_of_their_mean_size": 11.6}, "RPBE against r²SCAN": {"on_each_member's_sign": {"agree": 36, "disagree": 0, "too_close_to_tell": 5}, "on_each_pair's_order": {"agree": 663, "disagree": 0, "too_close_to_tell": 157}, "mean_difference": -0.0188, "mean_absolute_difference_as_percent_of_the_mean_size": 7.8, "mean_absolute_difference_in_changes_between_members_as_percent_of_their_mean_size": 10.6}, "optB86b-vdW against r²SCAN": {"on_each_member's_sign": {"agree": 36, "disagree": 0, "too_close_to_tell": 5}, "on_each_pair's_order": {"agree": 655, "disagree": 0, "too_close_to_tell": 165}, "mean_difference": -0.0254, "mean_absolute_difference_as_percent_of_the_mean_size": 10.7, "mean_absolute_difference_in_changes_between_members_as_percent_of_their_mean_size": 14.3}}}]}